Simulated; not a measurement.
{"formula": "GeAs2O4", "space_group": "P2_1/c", "property": "point defect", "of": {"defect": "interstitial H"}, "method": {"name": "HSE06 supercell at one k-point, with the atoms held where r²SCAN left them after a search in PBEsol, and corrected for its size", "program": "VASP 6.6.1, with our DFT code for the band gap and the permittivities, and pydefect 0.10.1 for the correction", "known_error": "Hydrogen's levels were 0.09 eV from measured ones on average in eight semiconductors, though in wide gaps it came out deep where a shallow state is also seen."}, "notes": ["Charges from +1 to −3 were calculated, in a supercell of 84 atoms whose images lie 10.5 Å apart. There, at one mean-value k-point, away from Γ, VASP relaxed 16 defect structures with PBEsol, and then, with r²SCAN, the best at each charge that the defect held. A relaxation stops, often at its first step in the second functional, once it is predicted to gain under 4 meV more in the first or 8 meV in the second, and that gain is counted. One that runs out of steps may have up to 50 meV left. The size correction (after Kumagai and Oba) uses a static permittivity of 7.8 to 16.6 by axis.", "The study in r²SCAN has these doubts. A charge more negative than −1 would be unusual for this defect, and isn't counted. Its last electrons may be trapped on the host's atoms beside it. Whether a charge more negative than −1 is stable isn't known, since that turns on an energy that this method can't give. The hybrid ran only on its structures, so a level beside a charge of −3 isn't settled here either.", "Only its likeliest places were calculated, so a lower one may have been missed. Only the nearest neighbours are listed, so longer bonds may be left out.", "The remaining notes are on the crystal's structure and ground state.", "The gap in r²SCAN is typically 20 to 30% too narrow, by our tests."], "caution": "Some of these results are doubtful; see the notes after them.", "structure": {"cell": {"a": 6.948, "b": 11.802, "c": 5.835, "beta": 110.27}, "sites": [["Ge", "4e", 0.0034, 0.1766, 0.4376], ["As", "4e", 0.2713, 0.5867, 0.7144], ["As", "4e", 0.3775, 0.1403, -0.0005], ["O", "4e", 0.1661, 0.703, 0.5212], ["O", "4e", 0.1737, 0.2269, 0.8097], ["O", "4e", 0.2173, 0.0172, 0.972], ["O", "4e", 0.4613, 0.1056, 0.7471]], "relaxed_in": "r²SCAN", "starting_structure": "a guess, made by putting other elements into another crystal's structure, and relaxing or resizing it with learned potentials"}, "values": {"host_band_gap_eV": 3.98, "stable_charges": [1, -1], "further_charges_may_be_stable": true, "transition_levels": [{"charges": "+1/-1", "above_valence_band_eV": 2.01, "below_conduction_band_eV": 1.97}]}, "ground_state": {"method": "r²SCAN", "program": "our DFT code", "energy_above_hull_meV_per_atom": 147, "magnetic_order": "none"}, "notes_on_the_results": {"notes": ["VASP then ran HSE06 on five of the defect's structures and on the perfect cell, with the atoms held. Those are the states that were stable in r²SCAN or might become so, and the hybrid hasn't tested any other charge. The valence-band top is the perfect cell's highest level, moved by r²SCAN's step from its k-point to the true top, and the gap of 4.0 eV is HSE06's by our DFT code.", "As the Fermi level rises through the gap, the defect's charge seems to go from +1 to −1, then −3. (+1/−1) lies 2.01 eV above the valence-band top and 1.97 eV below the conduction-band bottom. It takes more than one electron at once (negative U), and there the charge 0 lies 0.77 eV higher. (−1/−3) isn't settled, and came out 2.82 eV above the valence-band top and 1.16 eV below the conduction-band bottom. It takes more than one electron at once (negative U), and there the charge −2 lies 1.03 eV higher.", "Counting from the valence-band top, the study from r²SCAN's energies, in the same gap, has (+1/−1) at 1.85 eV; (−1/−3) at 2.70 eV. Not all of that study's levels are settled.", "At a charge of +1, it has 1 O at 1.02 Å. At a charge of −1, it has 1 As at 1.53 Å. At a charge of −3, it has 1 As at 1.52 Å, and one As atom has moved 1.3 Å off its site.", "HSE06 often makes so wide a gap too narrow, by a few tenths of an eV or, in the widest, by over 2 eV, so levels may lie further from one edge or both than is given, and one just inside the true gap may be missed."]}, "run_times": {"this_property": ["Our DFT code, r²SCAN single point (28 atoms, 24 k-points): 35 s on 4 vCPUs (Intel Xeon).", "Our DFT code, HSE06 single point with band energies (28 atoms, 12 k-points, bands at 4 k-points): 1.8 min on 16 vCPUs (AMD EPYC).", "Our DFT code, r²SCAN single point with band energies (28 atoms, 48 k-points, bands at 4 k-points): 14 s on 16 vCPUs (Intel Xeon).", "Our DFT code, r²SCAN DFPT Γ-point phonons, permittivity and Born charges with their ground state (28 atoms, 24 k-points, further k-points of its own for the field's response): 50 s on 16 vCPUs (AMD EPYC).", "pydefect, finite-size charge corrections, 22 runs: 2 to 4 s each on 4 vCPUs, summing to 59 s.", "Its runs, timed or not, include those on the perfect crystal, and the semilocal search for the defect's structures."]}}